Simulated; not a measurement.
{"formula": "Ca6N3H2I", "space_group": "P-3m1", "property": "refractive index and optical absorption", "method": {"name": "r²SCAN with spin–orbit coupling, by independent particles, with the shift that would give HSE06's gap without the coupling, and without excitons, local fields or phonons", "program": "dft", "known_error": "In our tests it missed 15 measured gaps of compounds of Tl, Pb or Bi by 0.4 eV on average, mostly too low, and eight refractive indices were 4% too high."}, "notes": ["Each transition is smeared by 0.1 eV, which limits how well an onset is placed.", "The onsets share the error of HSE06's gap. In our tests on 150 semiconductors to which it gave 1 to 4 eV, HSE06 missed the measured gap by 0.3 eV on average, and was up to about 1 eV too narrow in ionic ones.", "The remaining notes are on the crystal's structure and ground state.", "The gap in r²SCAN is typically 20 to 30% too narrow, by our tests.", "With spin–orbit coupling a gap in r²SCAN is usually too narrow, so it needn't be nearer the real one than the gap without."], "caution": "Some of these results are doubtful; see the notes after them.", "values": {"refractive_index_at_long_wavelengths": 2.2, "electronic_permittivity": 4.83, "refractive_index_at_589_nm": 2.33, "refractive_index_at_589_nm_by_polarisation": {"across c": 2.29, "along c": 2.39}, "birefringence_at_long_wavelengths": 0.068, "birefringence_at_589_nm": 0.1, "abbe_number": null, "onset_of_direct_absorption_at_1_per_μm_eV": 3.26, "onset_above_band_gap_eV": 0.75, "onset_of_direct_absorption_at_10_per_μm_eV": 3.6, "direct_absorption_at_589_nm_per_μm": 0, "efficiency_of_an_ideal_solar_cell_0.5_μm_thick_by_direct_absorption_percent": 1.9}, "structure": {"cell": {"a": 3.656, "c": 18.872}, "sites": [["Ca", "2c", 0, 0, 0.2394], ["Ca", "2d", "1/3", "2/3", 0.0646], ["Ca", "2d", "1/3", "2/3", 0.6313], ["N", "1a", 0, 0, 0], ["N", "2d", "1/3", "2/3", 0.3041], ["H", "2d", "1/3", "2/3", 0.8479], ["I", "1b", 0, 0, 0.5]], "relaxed_in": "r²SCAN", "starting_structure": "a calculated one, made by putting other elements into a structure from the Materials Project or the Crystallography Open Database and relaxing it with the learned potential PET-OMat"}, "ground_state": {"method": "r²SCAN", "program": "dft", "energy_above_hull_meV_per_atom": 20, "magnetic_order": "none"}, "notes_on_the_results": {"notes": ["Every transition is moved up by 0.60 eV, which without the coupling would make the least direct gap 3.11 eV, as in HSE06. The coupling leaves r²SCAN's least direct gap as it is. It narrows r²SCAN's band gap by 0.29 eV, and the same change turns the 2.80 eV in HSE06 into 2.51 eV.", "Some polarisation reaches 1 per μm at 3.22 eV, and at 3.34 eV all of them do, a spread of 0.12 eV. By axis, it is first reached at 3.34 eV across c and 3.22 eV along c.", "Up to 10 eV, the mean ε₂, smoothed by 0.1 eV, has peaks of 5.9 at 4.3 eV, 5.2 at 6.1 eV, 5.2 at 6.9 eV and 5.4 at 8.6 eV.", "The mean index rises by 0.1128 from 656 to 486 nm, for an Abbe number of 11.8, which doesn't count, since with phonons the crystal would absorb some of that light across its indirect gap.", "Sunlight (AM1.5G) offers 6.0 mA/cm² above the band gap of 2.51 eV, of which a film 500 nm thick on a mirror, with no reflection at its front, absorbs 1.0 by direct transitions. With only the radiative loss of a perfect absorber with that gap, a film's efficiency would be 1.9%. With so indirect a gap a real film also absorbs with a phonon's help, as silicon does, and could be far more efficient.", "Without the coupling, by the same functional and shift, absorption would reach 1 per μm at 3.26 eV, which is 0.46 eV above its band gap of 2.80 eV; the spread between polarisations would be 0.12 eV; the index at 589 nm would be 2.32; the Abbe number would be 11.8; a film's efficiency would be 2.2%."]}, "run_times": {"this_property": ["r²SCAN single point, 2 runs (12 atoms): 13 s (98 k-points) and 18 s (200 k-points) on 4 vCPUs (Intel Xeon).", "HSE06 single point with band energies (12 atoms, 98 k-points, bands at 4 k-points): 48 s on 16 vCPUs (Intel Xeon).", "r²SCAN+SOC single point with band energies (12 atoms, 98 k-points, with a search for the band edges over many further k-points): 9 s on 16 vCPUs (Intel Xeon).", "r²SCAN+SOC single point with independent-particle optics (12 atoms, 144 k-points, 9,216-point k-mesh for the optics, 242 bands): 20 min on 16 vCPUs (Intel Xeon).", "r²SCAN single point with independent-particle optics (12 atoms, 144 k-points, 9,216-point k-mesh for the optics, 121 bands): 61 s on 16 vCPUs (Intel Xeon).", "r²SCAN single point with independent-particle optics (12 atoms, 144 k-points, 121 bands, k·p interpolation between the k-points): 67 s on 4 vCPUs (Intel Xeon).", "Together these used 5.9 vCPU-hours."]}}